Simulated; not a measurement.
{"material": "amorphous Zr₈₄Ti₁₆ oxide", "nominal_atomic_percent": {"O": 66.67, "Ti": 5.33, "Zr": 28.0}, "how_its_cells_were_made": "The learned potential PET-MAD-S 1.6 cooled 6 melts of about 100 atoms (starting temperature 3600 to 4000 K) at 78 to 250 K/ps, with its pressure corrected to DFT's, to 45% of their starting temperature, and then to 300 K in a few ps. VASP, in r²SCAN+rVV10 without spin, then relaxed each glass's atoms and volume at 0 K. Springs kept the hot anions from pairing. So fast a quench leaves more disorder than a real glass has, and the composition may really crystallise or unmix.", "cell": "Number 4 of 6. One cell's values scatter about the glass's.", "atoms_in_the_cell": {"O": 66, "Ti": 5, "Zr": 28}, "structure": {"method": "A learned potential's quench, last relaxed in r²SCAN+rVV10 by our DFT code.", "cubic_cell_side_angstrom": 10.566, "positions_angstrom": {"O": [[4.45, 1.75, 2.52], [7.5, 1.36, 1.55], [4.98, 10.13, 5.57], [8.75, 4.93, 6.84], [6.1, 0.34, 8.07], [6.6, 3.73, 1.75], [1.32, 8.16, 8.36], [0.53, 7.38, 0.28], [1.01, 1.29, 6.93], [1.08, 5.53, 8.96], [0.37, 2.89, 5.01], [8.56, 0.9, 9.94], [3.39, 10.48, 8.69], [2.45, 3.29, 2.01], [0.2, 4.9, 3.21], [3.23, 4.49, 10.55], [8.22, 8.17, 10.25], [4.86, 9.36, 2.18], [3.44, 1.87, 0.04], [8.58, 4.83, 10.39], [8.68, 6.29, 1.91], [4.65, 7.16, 4.46], [0.02, 2.98, 9.06], [9.58, 6.93, 8.06], [2.53, 1.34, 4.4], [6.45, 0.74, 3.79], [0.61, 9.63, 5.72], [5.58, 7.73, 7.13], [0.65, 0.13, 2.98], [5.61, 3.38, 4.45], [0.71, 4.69, 0.65], [7.33, 8.61, 5.14], [3.65, 5.45, 6.64], [6.32, 5.51, 6.1], [2.72, 4.24, 4.63], [5.51, 5.47, 10.42], [9.0, 0.82, 6.36], [1.0, 6.59, 5.38], [4.26, 5.16, 2.74], [0.12, 10.28, 8.71], [2.65, 2.95, 8.37], [3.92, 2.02, 6.5], [10.24, 9.65, 0.73], [2.49, 8.55, 3.47], [6.58, 1.78, 5.99], [5.79, 0.16, 0.24], [5.45, 3.74, 7.83], [7.88, 9.49, 2.31], [5.58, 8.35, 9.92], [8.15, 2.99, 8.36], [6.34, 7.13, 2.19], [0.79, 4.58, 6.81], [10.37, 8.17, 3.34], [8.02, 9.11, 7.7], [8.32, 3.77, 4.68], [3.4, 6.66, 8.83], [9.11, 3.1, 1.71], [2.43, 10.17, 1.11], [9.06, 1.26, 3.61], [2.21, 6.41, 2.15], [2.79, 8.36, 6.33], [3.25, 7.91, 0.66], [7.13, 6.24, 8.59], [5.73, 2.72, 10.11], [0.74, 1.72, 0.94], [8.81, 6.57, 4.94]], "Ti": [[9.75, 4.8, 1.57], [6.36, 10.46, 2.14], [2.1, 4.77, 2.96], [4.57, 8.39, 5.85], [1.14, 8.23, 4.65]], "Zr": [[4.46, 1.95, 8.58], [10.09, 8.45, 9.44], [2.36, 1.24, 2.28], [2.24, 6.24, 10.47], [1.79, 9.92, 7.51], [4.63, 3.51, 1.18], [1.15, 8.68, 1.76], [1.75, 3.05, 10.25], [7.81, 7.09, 6.78], [1.94, 6.4, 7.3], [4.07, 9.69, 10.54], [7.43, 2.61, 3.32], [9.66, 1.4, 8.22], [10.06, 4.86, 5.18], [2.08, 2.96, 6.32], [4.65, 1.47, 4.68], [7.1, 10.41, 6.26], [7.64, 2.82, 10.54], [4.26, 7.39, 2.44], [7.13, 6.51, 0.3], [5.17, 5.77, 8.3], [9.62, 0.77, 1.63], [7.0, 9.68, 9.46], [7.1, 3.61, 6.57], [0.03, 0.94, 4.88], [4.65, 5.11, 4.85], [8.17, 7.72, 3.35], [9.7, 4.87, 8.6]]}}, "density": {"method": "The volume that VASP's r²SCAN+rVV10 gave after the learned potential's quench.", "known_error": "It was 4% from the measured density (root mean square) in 45 oxide glasses and dense films.", "g_per_cm3": 5.42}, "thermal_conductivity": {"method": "Calculated by the harmonic theory of Allen and Feldman, in r²SCAN+rVV10 without spin, by our plane-wave PAW DFT code. That relaxed the cell's atoms again at its volume, to 0.003 eV/Å, and found its force constants by perturbation theory, at 500 eV and Γ. They were interpolated to 4×4×4 wavevectors, with the long-ranged forces of the Born charges. A mode's diffusivity sums its couplings to the others by the heat flux, and we gave that sum's delta function a Gaussian's standard deviation of 1.2 meV, which is four spacings of the lower half of the modes. The modes have Bose–Einstein statistics, and the structure is frozen at every temperature. Anharmonicity, the long free paths of sound waves, any electrons' heat and a film's interfaces are left out.", "known_error": "It usually reads low, and it failed its check on films. For about 55 bulk oxide glasses at room temperature, it gave a median 0.8 of the measured value, and 0.65 to 1.1 for eight in ten. About a quarter of those were measured as diffusivities, which we multiplied by our own heat capacities. For 19 oxide and nitride films the median was 0.8 too, but that range was 0.5 to 1.6, and it predicted the changes between one laboratory's films no better than assuming none. In–Zn and In–Ga–Zn oxides read 0.45 to 0.75, and no oxide of Hf or Zr could be checked. Other temperatures are nearly unchecked, and the cold values can be much lower still, as Si₃N₄'s was at 100 K.", "at_300_k_w_per_m_k": 1.15, "along_x_y_and_z_at_300_k_w_per_m_k": [1.18, 1.12, 1.16], "by_temperature_w_per_m_k": {"100 K": 0.528, "150 K": 0.77, "200 K": 0.944, "250 K": 1.07, "300 K": 1.15, "400 K": 1.26, "500 K": 1.32, "600 K": 1.36}}, "dielectric_response": {"method": "Perturbation theory in r²SCAN+rVV10 by our DFT code, on a shifted 2×2×2 mesh, with the ions' part from the harmonic modes at Γ. One soft mode can dominate that part in a cell.", "known_error": "These weren't themselves checked against measurements. In 356 oxide cells both constants were a median 2% above those of a method in VASP, whose static constant erred by about 25% against measured oxides. That one was 1.6 to 1.8 times too high for five of nine films with much La or Zr, and only 0.4 to 0.6 of the four highest measured constants, those of Nb₂O₅, SrTa₂O₆, LaLuO₃ and a bismuth borate.", "electronic_dielectric_constant": 4.96, "static_dielectric_constant": 25.1, "mean_born_charges_e": {"O": -2.6, "Ti": 4.69, "Zr": 5.28}}, "notes_on_the_results": {"remarks": ["2 of the 6 melts showed Bragg peaks at first, and ended amorphous only when cooled again, faster."]}, "run_times": ["r²SCAN+rVV10 relaxation, perturbation theory with a field and Allen–Feldman sums in our DFT code (99 atoms): 576 s on 16 vCPUs (AMD EPYC)."]}